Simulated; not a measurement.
{"formula": "C14H12Fe2N2O6", "space_group": "P2_1/c", "property": "electric field gradients and quadrupole couplings", "method": {"name": "r²SCAN+rVV10", "program": "dft", "known_error": "In our tests on 74 crystals, 83 quadrupole couplings of various elements lay typically 10% from the measured ones, and within 25% four times in five, though small ones can be far off."}, "notes": ["The gradients are for atoms at rest. Vzz is the tensor's principal value of largest size. A coupling is the size of eQVzz/h, for the isotope's tabulated quadrupole moment Q (Stone, IAEA, INDC(NDS)-0833, 2021). A site's number counts its element's sites in the structure's order.", "Our tests had no ²H, and no ¹⁴N in a molecule. Where water or a CH₃, NH₃ or NH₄ group turns, a measured coupling is an average, and can be far smaller.", "The remaining notes are on the crystal's structure and ground state.", "In a crystal of molecules, the gap in r²SCAN+rVV10 was typically 35 to 45% narrower than by G₀W₀ in our tests."], "values": {"sites": {"N": {"Vzz_1e21_V_per_m2": 6.53, "asymmetry": 0.59, "Vzz_axis": "towards a neighbouring N", "isotope": "14N", "quadrupole_coupling_size_MHz": 3.23, "highest_NQR_line_MHz": 2.9}, "H1": {"Vzz_1e21_V_per_m2": 2.73, "asymmetry": 0.05, "isotope": "2H", "quadrupole_coupling_size_MHz": 0.188, "highest_NQR_line_MHz": 0.143}, "H2": {"Vzz_1e21_V_per_m2": 2.82, "asymmetry": 0.03, "isotope": "2H", "quadrupole_coupling_size_MHz": 0.195, "highest_NQR_line_MHz": 0.147}, "H3": {"Vzz_1e21_V_per_m2": 2.8, "asymmetry": 0.04, "isotope": "2H", "quadrupole_coupling_size_MHz": 0.193, "highest_NQR_line_MHz": 0.147}, "H4": {"Vzz_1e21_V_per_m2": 2.77, "asymmetry": 0.02, "isotope": "2H", "quadrupole_coupling_size_MHz": 0.191, "highest_NQR_line_MHz": 0.145}, "H5": {"Vzz_1e21_V_per_m2": 2.91, "asymmetry": 0.09, "isotope": "2H", "quadrupole_coupling_size_MHz": 0.201, "highest_NQR_line_MHz": 0.155}, "H6": {"Vzz_1e21_V_per_m2": 2.83, "asymmetry": 0.09, "isotope": "2H", "quadrupole_coupling_size_MHz": 0.196, "highest_NQR_line_MHz": 0.151}, "Fe": {"Vzz_1e21_V_per_m2": 11.2, "asymmetry": 0.38}, "C1": {"Vzz_1e21_V_per_m2": 4.07, "asymmetry": 0.49}, "C2": {"Vzz_1e21_V_per_m2": -6.75, "asymmetry": 0.2}, "C3": {"Vzz_1e21_V_per_m2": 0.65, "asymmetry": 0.24}, "C4": {"Vzz_1e21_V_per_m2": 1.18, "asymmetry": 0.37}, "C5": {"Vzz_1e21_V_per_m2": -6.6, "asymmetry": 0.17}, "C6": {"Vzz_1e21_V_per_m2": -6.58, "asymmetry": 0.01}, "C7": {"Vzz_1e21_V_per_m2": 1.41, "asymmetry": 0.71}, "O1": {"Vzz_1e21_V_per_m2": 1.9, "asymmetry": 0.17, "isotope": "17O", "quadrupole_coupling_size_MHz": 1.18, "highest_NQR_line_MHz": 0.351}, "O2": {"Vzz_1e21_V_per_m2": -0.61, "asymmetry": 0.68, "isotope": "17O", "quadrupole_coupling_size_MHz": 0.376, "highest_NQR_line_MHz": 0.105}, "O3": {"Vzz_1e21_V_per_m2": 1.9, "asymmetry": 0.18, "isotope": "17O", "quadrupole_coupling_size_MHz": 1.17, "highest_NQR_line_MHz": 0.35}}}, "structure": {"cell": {"a": 6.933, "b": 13.381, "c": 10.131, "beta": 124.08}, "sites": [["N", "4e", 0.0414, 0.0479, 0.4981], ["H", "4e", 0.0511, 0.669, 0.1455], ["H", "4e", 0.1753, 0.0099, 0.2643], ["H", "4e", 0.1911, 0.0511, 0.1051], ["H", "4e", 0.2362, 0.1362, 0.252], ["H", "4e", 0.4361, 0.5916, 0.3576], ["H", "4e", 0.3874, 0.552, 0.0436], ["Fe", "4e", 0.3382, 0.0883, 0.6999], ["C", "4e", 0.1079, 0.5972, 0.1292], ["C", "4e", 0.1619, 0.1429, 0.7579], ["C", "4e", 0.2688, 0.0593, 0.2326], ["C", "4e", 0.3427, 0.5616, 0.2379], ["C", "4e", 0.4175, 0.1732, 0.6051], ["C", "4e", 0.4028, 0.6153, 0.6177], ["C", "4e", 0.4745, 0.5384, 0.1706], ["O", "4e", 0.0409, 0.1754, 0.7913], ["O", "4e", 0.2302, 0.6352, 0.5005], ["O", "4e", 0.4839, 0.226, 0.5491]], "relaxed_in": "r²SCAN+rVV10", "starting_structure": "a measured one from the Crystallography Open Database"}, "ground_state": {"method": "r²SCAN+rVV10", "program": "dft", "energy_above_hull_meV_per_atom": 323, "magnetic_order": "none"}, "notes_on_the_results": {"notes": ["By Löwdin's projections, N's p orbital along the axis of Vzz holds 1.04 electrons, and the two across it 1.37 each on average. These counts move charge from anions to cations, so they compare only between sites with like neighbours, and to about 0.03 electron. In our tests such counts followed large changes of a gradient, but not always those of about 10%.", "The remaining notes are on the crystal's structure and ground state.", "Its volume ends 9% smaller and its cell's c ends 6% shorter than in the measured structure from which it began. The calculation leaves out thermal and zero-point expansion."]}, "run_times": {"this_property": ["r²SCAN+rVV10 single point with electric field gradients (72 atoms, 60 k-points): 29 s on 16 vCPUs (AMD EPYC).", "r²SCAN+rVV10 single point (72 atoms, 60 k-points): 62 s on 16 vCPUs (Intel Xeon).", "Together these used 24 vCPU-minutes."]}}